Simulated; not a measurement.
{"formula": "Fe3Co4Ge", "space_group": "P4/mmm", "property": "magnetic ground state among collinear orders", "method": {"name": "r²SCAN", "program": "dft", "known_error": "On metals of V to Ni other than oxides and halides in our tests, it told rightly whether a magnet has a net moment or is an antiferromagnet in 82 of 96, made strong magnets' net moments 14% too large on average, and gave moments to 13 of 22 that have no magnetic order. Its competing phases and elements may have used one too. Put on one zero, their energies agreed within 0.13 meV per atom in nine of ten, but about one magnetic run in fifty ended in another state."}, "notes": ["The moments are spins alone, and a site's is that within a sphere whose radius is about 0.4 of its atom's shortest bond.", "A label such as Fe1 counts that element's sites, in the structure's order.", "The polarisation is averaged over about 0.1 eV.", "Moments that are too large can reverse the polarisation's sign, as they do in iron.", "r²SCAN puts the magnetic metals Cr, Fe and Co too low in energy beside many of their compounds, so one that has been made can seem unstable, most of all where that element is among its competing phases.", "In our tests r²SCAN made most magnetic metals' net moments too large, a few by over half. A weak moment can be several times too large, and even a large one may not be real."], "caution": "Some of these results are doubtful; see the notes after them.", "structure": {"cell": {"a": 4.029, "c": 5.691}, "sites": [["Fe", "1a", 0, 0, 0], ["Fe", "1b", 0, 0, 0.5], ["Fe", "1c", 0.5, 0.5, 0], ["Co", "4i", 0, 0.5, 0.2458], ["Ge", "1d", 0.5, 0.5, 0.5]], "relaxed_in": "r²SCAN", "starting_structure": "a calculated one from the Alexandria database"}, "values": {"magnetic_order": "ferromagnetic", "kind_of_order_is_decided_in_this_method": true, "net_moment_μB_per_formula_unit": 15.78, "magnetisation_T": 1.99, "site_moments_μB": {"Fe1": 3.15, "Fe2": 3.1, "Fe3": 3.11, "Co": 1.78}, "spin_polarisation_at_fermi_level_percent": 28, "list_of_orders": [{"order": "parallel spins", "energy_meV_per_magnetic_atom": 0}, {"order": "spins opposed in 1/4 of the Co–Fe1 pairs at 2.45 Å, 1/4 of the Co–Fe3 pairs at 2.45 Å, 1/4 of the Co–Fe2 pairs at 2.48 Å and none of the Co–Co pairs at 2.80 Å", "energy_meV_per_magnetic_atom": 207}, {"order": "spins opposed in none of the Co–Fe1 pairs at 2.45 Å, none of the Co–Fe3 pairs at 2.45 Å, all of the Co–Fe2 pairs at 2.48 Å and none of the Co–Co pairs at 2.80 Å (1.4 μB on Co)", "energy_meV_per_magnetic_atom": 232}, {"order": "spins opposed in all of the Co–Fe1 pairs at 2.45 Å, none of the Co–Fe3 pairs at 2.45 Å, none of the Co–Fe2 pairs at 2.48 Å and none of the Co–Co pairs at 2.80 Å (1.2 μB on Co)", "energy_meV_per_magnetic_atom": 265}]}, "ground_state": {"method": "r²SCAN", "program": "dft", "energy_above_hull_meV_per_atom": 6}, "notes_on_the_results": {"notes": ["By their coarse meshes of k-points, the list's energies can be several meV off.", "This is the lowest state found from 17 collinear starts. The list's distances and energies, per Fe or Co atom, are from rougher runs with fewer k-points, on the structure relaxed from parallel spins. With the two compared states relaxed and with the full k-points, the best other state lies 191 meV per Fe or Co atom higher. The list leaves out further states, from +275 up."]}}